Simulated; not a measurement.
{"formula": "Pd7SnAs2Te2", "space_group": "I4/mmm", "property": "plasma frequency and Fermi velocity", "method": {"name": "r²SCAN", "program": "The DFT code and BoltzTraP2 26.3.1", "known_error": "In our tests on 28 metals, its plasma frequencies missed the measured ones by 13% in the median and were mostly too high, most of all in the magnets Fe and FeSn, at 1.7 and 2.6 times the measured."}, "notes": ["BoltzTraP2 interpolated the bands from 572 irreducible k-points. The sums over the Fermi surface are at 300 K, without spin–orbit coupling. The plasma frequency is Drude's, unscreened. All electrons are taken to have one mean free path λ, which isn't calculated. Correlations that make electrons heavier are left out."], "structure": {"cell": {"a": 3.957, "c": 29.618}, "sites": [["Pd", "2a", 0, 0, 0], ["Pd", "4e", 0, 0, 0.2007], ["Pd", "8g", 0, 0.5, 0.0698], ["Sn", "2b", 0, 0, 0.5], ["As", "4e", 0, 0, 0.1189], ["Te", "4e", 0, 0, 0.2917]], "relaxed_in": "r²SCAN", "starting_structure": "a calculated one from the Alexandria database"}, "values": {"plasma_frequency_eV": 4.54, "rms_fermi_velocity_1e5_m_per_s": 6.53, "resistivity_times_mean_free_path_1e-16_ohm_m2": 18.1, "lowest_plasma_frequency_eV": 1.32, "highest_plasma_frequency_eV": 5.48, "resistivity_times_mean_free_path_along_best_axis_1e-16_ohm_m2": 12.6, "resistivity_times_mean_free_path_along_worst_axis_1e-16_ohm_m2": 138}, "ground_state": {"method": "r²SCAN", "program": "dft", "energy_above_hull_meV_per_atom": 21, "magnetic_order": "none"}, "notes_on_the_results": {"notes": ["The plasma frequency is 5.48 eV in the ab plane and 1.32 along c, with a root mean square of 4.54. On their own k-mesh, these sums have 0.36 states per eV and atom at the Fermi level.", "The resistivity times λ is 12.6 × 10⁻¹⁶ Ω m² in the ab plane and 138 along c, with a harmonic mean of 18.1."]}, "run_times": {"this_property": ["r²SCAN single point with band energies (12 atoms, 200 k-points, bands at 45 k-points): 34 s on 4 vCPUs (AMD EPYC).", "r²SCAN single point with band energies, 6 runs (12 atoms, 200 k-points): from 12 s (bands at 119 k-points) to 36 s (bands at 320 k-points) on 16 vCPUs (AMD EPYC), summing to 2.8 min.", "BoltzTraP2, band interpolation and Boltzmann transport, 4 runs (12 atoms, 9 bands): from 5 s (45 irreducible k-points) to 8 s (572 irreducible k-points) on 4 vCPUs (AMD EPYC), summing to 24 s.", "Together these used 49 vCPU-minutes."]}}